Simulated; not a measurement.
{"formula": "AgNi2IO6", "space_group": "R3", "property": "relaxed structure and formation energy", "method": {"name": "r²SCAN+U (U = 2.4 eV on Ni)", "program": "dft", "known_error": "On oxides and halides with a U in our tests, it missed measured formation enthalpies by 0.03 eV per atom and volumes by 1% on average. Its competing phases and elements may have used any of our builds. Put on one zero, their energies agreed within 0.13 meV per atom in nine of ten, but about one magnetic run in fifty ended in another state."}, "notes": ["A learned potential took the relaxation's first steps, and DFT finished it. No distortion of lower symmetry was looked for, except any that an order of spins or orbitals brings, so the crystal may be unstable against one.", "The values with spin–orbit coupling rest on a further run, with no atom moved and the spins started along c. All the others leave it out.", "The hull is built from a list of measured and predicted phases of these elements, in the same method. Most of those were relaxed by a learned potential and then loosely by DFT, which in a few left the potential's cell as it was.", "The energies of the metals with a U, and of O₂, F₂ and Cl₂, each have a shift that is fitted to measured formation enthalpies.", "A label such as Ni1 counts that element's sites, in the structure's order.", "The formation energy is relative to fcc Ag, Ni's fitted energy, solid I₂ and O₂'s fitted energy.", "Our list of phases has no other structure of this formula, so none was compared.", "In our tests on oxides of divalent Mn or Ni, the gap in r²SCAN with a U was mostly too narrow, by up to 1.8 eV.", "r²SCAN+U can choose the wrong magnetic order, or give one to a crystal that really has none."], "structure": {"cell": {"a": 5.257, "c": 14.493}, "sites": [["Ag", "3a", 0, 0, 0], ["Ni", "3a", 0, 0, 0.2066], ["Ni", "3a", 0, 0, 0.723], ["I", "3a", 0, 0, 0.5268], ["O", "9b", 0.0215, 0.3555, 0.1265], ["O", "9b", 0.0837, 0.7197, 0.2774]], "relaxed_in": "r²SCAN+U (U = 2.4 eV on Ni)", "before_relaxation": {"source": "a calculated one from the Alexandria database", "space_group": "R3", "cell": {"a": 5.32, "c": 14.661}, "sites": [["Ag", "3a", 0, 0, 0], ["Ni", "3a", 0, 0, 0.2067], ["Ni", "3a", 0, 0, 0.7226], ["I", "3a", 0, 0, 0.5249], ["O", "9b", 0.0224, 0.3528, 0.124], ["O", "9b", 0.0803, 0.7152, 0.2754]]}}, "values": {"formation_energy_eV_per_atom": -0.705, "energy_above_hull_meV_per_atom": 6, "band_gap_eV": 0.79, "gap_is_direct": false, "least_direct_gap_eV": 0.91, "density_g_per_cm3": 6.44, "volume_Å3_per_atom": 11.56, "magnetic_order": "ferrimagnetic", "kind_of_order_is_decided_in_this_method": true, "net_moment_μB_per_formula_unit": 0.0, "formation_energy_with_spin_orbit_eV_per_atom": -0.695, "band_gap_with_spin_orbit_eV": 0.75, "dimensions_of_bonding": 3, "is_polar": true, "nearest_neighbours_Å": {"I–O": 1.9, "Ni–O": 2.02, "Ag–O": 2.27}, "neighbours": {"Ag": "6 O (3 at 2.27 and 3 at 2.58 Å) [AgO₆ octahedron, uneven bonds, angles 75 to 108°]", "Ni1": "6 O (3 at 2.02 and 3 at 2.15 Å) [NiO₆ octahedron, angles 76 to 96°]", "Ni2": "6 O (3 at 2.08 and 3 at 2.19 Å) [NiO₆ octahedron, angles 71 to 101°]", "I": "6 O (3 at 1.90 and 3 at 1.91 Å) [IO₆ octahedron, angles 84 to 96°]", "O1": "1 I at 1.90 Å, 2 Ni at 2.08 and 2.15 Å and 1 Ag at 2.58 Å", "O2": "1 I at 1.91 Å, 2 Ni at 2.02 and 2.19 Å and 1 Ag at 2.27 Å"}, "shortest_distances_of_other_pairs_Å": {"Ag–Ni": 2.99, "Ni–Ni": 3.74}, "lowest_mixture_of_other_formulas": [{"formula": "Ni(IO3)2", "space_group": "P2_1", "share_of_atoms": 0.45, "formation_energy_eV_per_atom": -0.627, "structure_is_from": "the Materials Project"}, {"formula": "AgNiO2", "space_group": "P6_3/mmc", "share_of_atoms": 0.4, "formation_energy_eV_per_atom": -0.76, "structure_is_from": "the Materials Project"}, {"formula": "Ni7O8", "space_group": "Fm-3m", "share_of_atoms": 0.107, "formation_energy_eV_per_atom": -1.166, "structure_is_from": "our own calculations"}, {"formula": "O2", "share_of_atoms": 0.043}], "energy_above_that_mixture_meV_per_atom": 6}, "notes_on_the_results": {"notes": ["Through its 6 O, Ag shares a face with 1 Ni, edges with 3 Ni, and corners with 3 Ni and 6 I. Through its 6 O, Ni1 shares a face with 1 Ag, edges with 3 I, and corners with 3 Ag and 6 Ni (Ni–O–Ni 124 to 146°). Through its 6 O, Ni2 shares a face with 1 I, edges with 3 Ag, and corners with 6 Ni (Ni–O–Ni 124 to 146°) and 3 I. Through its 6 O, I shares a face with 1 Ni, edges with 3 Ni, and corners with 6 Ag and 3 Ni.", "Its opposed Ni moments are equal, as in an antiferromagnet, and it counts as ferrimagnetic only because no symmetry relates their sites.", "Occupations of the d shells' natural orbitals, out of 1 for each spin, with U = 2.4 eV on Ni: Ni1, majority 1.00 × 2, 0.99 × 3 and minority 1.00 × 2, 0.99, 0.15 × 2; Ni2, majority 1.00 × 3, 0.99 × 2 and minority 1.00 × 3, 0.13 × 2.", "The band gap runs from the top of the valence bands at a point near k = (0.33, 0.26, 0.64) in the spin of the positive moments to the bottom of the conduction bands at Γ in the other. The least direct gap within one spin lies at a point near k = (0, 0, 0.1). Here k is in the reciprocal axes of the conventional cell."]}, "run_times": {"relaxation_and_ground_state": ["The learned potential PET-OMat, first guess at the structure, which DFT may not use (10 atoms): 8 s on 4 vCPUs (AMD EPYC).", "r²SCAN+U single point, 8 runs: from 9 s (10 atoms, 100 k-points, light settings) to 40 s (20 atoms, 50 k-points, spin-polarised, light settings) on 4 vCPUs (Intel Xeon), summing to 2.8 min.", "r²SCAN+U single point, 7 runs (spin-polarised): from 12 s (20 atoms, 196 k-points) to 32 s (20 atoms, 64 k-points, light settings) on 16 vCPUs, summing to 2.4 min.", "r²SCAN+U relaxation, 3 runs (spin-polarised): from 16 s (10 atoms, 196 k-points, 5 steps) to 26 s (20 atoms, 98 k-points, 7 steps) on 16 vCPUs (Intel Xeon), summing to 61 s.", "r²SCAN+U single point with band energies, 3 runs (10 atoms, 392 k-points, spin-polarised): from 15 s (bands at 7 k-points) to 30 s (bands at 173 k-points) on 16 vCPUs (Intel Xeon), summing to 64 s.", "r²SCAN+U single point with band energies (10 atoms, 100 k-points, bands at 15 k-points, spin-polarised): 34 s on 4 vCPUs (Intel Xeon).", "r²SCAN+U+SOC single point with band energies (10 atoms, 100 k-points, bands at 15 k-points): 28 s on 16 vCPUs (Intel Xeon).", "Together these used 93 vCPU-minutes."]}}